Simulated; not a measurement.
{"formula": "Hf2MnCoIr2Al2", "space_group": "P-4m2", "property": "magnetic moments under pressure", "method": {"name": "r²SCAN, from cells of slightly less and more volume with the shape and atoms relaxed, at 0 K", "program": "dft", "known_error": "In our tests of r²SCAN on three strongly magnetic metals, the net moment's fall with pressure was within 12% of the measured one in two of them, but three times too small in YFe₂, and in 29 crystals whose d ln m/d ln V was 1 or more, another meta-GGA found no magnetic order in half, and typically differed by a factor of two in the rest."}, "notes": ["The values leave out spin–orbit coupling.", "The remaining notes are on the crystal's structure and ground state.", "r²SCAN puts the magnetic metals Cr, Fe and Co too low in energy beside many of their compounds, so one that has been made can seem unstable, most of all where that element is among its competing phases.", "r²SCAN can give a metal moments that are too large, or that the real one lacks, and can choose the wrong order."], "structure": {"cell": {"a": 4.395, "c": 6.344}, "sites": [["Hf", "2g", 0, 0.5, 0.2568], ["Mn", "1a", 0, 0, 0], ["Co", "1c", 0.5, 0.5, 0.5], ["Ir", "1b", 0.5, 0.5, 0], ["Ir", "1d", 0, 0, 0.5], ["Al", "2g", 0, 0.5, 0.7417]], "relaxed_in": "r²SCAN", "starting_structure": "a calculated one from the Open Quantum Materials Database"}, "values": {"log_moment_slope_with_log_volume": 0.88, "hydrostatic_bulk_modulus_GPa": 175}, "ground_state": {"method": "r²SCAN", "program": "dft", "energy_above_hull_meV_per_atom": 34, "magnetic_order": "ferrimagnetic"}, "notes_on_the_results": {"notes": ["With 2% less and more volume (steps of 0.02 in ln V), and the shape and atoms relaxed, in the same magnetic order, the pressure changes by +3.64 and −3.35 GPa, which is a bulk modulus of 175 GPa. Each 1% of volume changes a by 0.33% and c by 0.35%.", "The integral of the spin density's size, which is 0.79 μB per atom, changes by −1.82% when squeezed and by +1.69% when stretched, so d ln m/d ln V is 0.88. The net moment changes by −0.060 and +0.062 μB per formula unit."]}, "run_times": {"this_property": ["r²SCAN relaxation in a fixed cell, 5 runs (8 atoms, 720 k-points, spin-polarised): from 11 s to 38 s (both of those: 2 steps) on 16 vCPUs, summing to 2.1 min."]}}